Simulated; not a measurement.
{"material": "amorphous SiO₂/largely crystalline HfO₂ with an oxide layer of 75% Sm and 25% Ta", "family": "dipole layers between amorphous silica and largely crystalline hafnia", "design": {"dopant": "Sm", "codopant": "Ta", "share": 25}, "added_cations_1e14_per_cm2": {"Sm": 5.44, "Ta": 1.81}, "method": "Learned potentials made this structure. NEP89 quenched the two films, and PET-MAD relaxed them, and then, with every mass set to 25 u, melted the middle of the stack at 5000 K, held it at 3200 K for 4.5 ps, cooled it to 1400 K in 9 ps and then to 100 K, and relaxed it. r²SCAN in our DFT code at 500 eV (PAW, Γ point, dipole correction) then relaxed it for up to 12 steps, towards 0.12 eV/Å. Atoms tagged 0 stayed where the potentials put them, and those tagged 2 moved as one body. The undoped stacks' and crystalline oxides' values were calculated beforehand in our DFT code, with the same PAW files. A threshold shift is the vacuum step of a blank, which is the same stack with a layer of HfO₂, less this stack's. The learned potential is poor for open 4f shells, so it melted Y in place of Sm, and only the DFT relaxation tells the two apart. There Sm is trivalent, with its 4f electrons held in the core, so their levels are left out of the gap.", "check_against_measurements": "This method missed its check: for six elements, differences between mean shifts were 0.32 V off, where 0.25 was allowed and predicting no change gives 0.44. That supports a large change's direction, and not its size. The other quantities are unchecked. No measured shift was compared for Sm.", "limits": "There is no silicon channel, gate metal or fixed charge, and the layer was put at the interface by hand. The potentials have no explicit long-range electrostatics. PET-MAD's energies favour large dipoles more than r²SCAN's do, so it probably exaggerates differences between layers. The slab's free faces can set its gap. The melt's height is fixed by an assumed volume for each oxide, which the added thickness mostly repeats.", "note": "This is one small glass. Its step scatters from glass to glass by 0.6 to 1.2 V, depending on the layer, so only the mean of many is a prediction. A state's shares are as our DFT code divides it among the atoms, and another division would give other shares.", "caution": "Some of these results are doubtful; see the notes after them.", "zero_of_the_shifts": "The blank only adds HfO₂ to HfO₂, which should shift nothing, yet its vacuum step lies 0.26 ± 0.05 V from that of the stack with no layer, for an unknown cause. So the zero of these shifts is unsure by about that much, and those from the blank were mostly more negative than the measured ones.", "threshold_shift_of_all_cells_V": {"mean": -0.351, "standard_error": 0.07, "cells": 128, "mean_from_the_stack_with_no_layer": -0.087}, "r2SCAN": {"vacuum_step_hafnia_less_silica_eV": -1.701, "slab_gap_eV": 3.727, "highest_filled_state_shares": {"O": 0.95, "Si": 0.01, "Hf": 0.0, "Sm": 0.03, "Ta": 0.0}, "lowest_empty_state_shares": {"O": 0.36, "Si": 0.01, "Hf": 0.04, "Sm": 0.04, "Ta": 0.56}, "threshold_shift_V": 0.725, "largest_force_left_eV_per_angstrom": 0.235, "dopants": {"Sm": {"effective_coordination_number": 4.82, "oxygen_bond_angstrom": 2.293, "share_of_its_oxygens_on_Si": 0.67, "share_of_its_oxygens_on_Hf": 0.17}, "Ta": {"effective_coordination_number": 4.74, "oxygen_bond_angstrom": 1.944, "share_of_its_oxygens_on_Si": 0.2, "share_of_its_oxygens_on_Hf": 0.4}}, "Si_O_Si_bridges": 41, "oxygens_on_one_Si": 14, "O_O_bonds": 0}, "structure_from_the_learned_potentials": {"cell_angstrom": [10.5, 10.5, 30.0], "elements": "O O O O O O Si O Si Si Si O O O O O Si Si Si O O O O O O Si Si Si O O O Si O O O O Si O O O O Si O O O O Si Si O O Si Si O O Si O O O O O Si Si Si Si O O O Si O O O Si O O Hf O O Hf O Hf O O O Hf O Hf O O O O Hf O Hf Hf Hf Hf O O O O O O Hf O O O Hf O Hf O O O O Hf O O Hf Hf O O O Hf O O Hf O Hf O O O Hf Hf O O O Hf Hf O O O O Hf O O Sm Sm O Sm O O O O Ta O O O Sm O O O O O Sm Ta Sm O", "tags": "1011100110110100010100100110001000010111100100001000111100111110010101012111221222212211122121112112112221111211222212122112211221112212211122211111111111111111111111", "positions_angstrom": [[8.271, 2.604, 10.119], [5.072, 6.774, 6.712], [5.733, 6.21, 10.103], [9.401, 3.56, 12.3], [2.06, 7.414, 12.474], [7.881, 7.636, 6.375], [1.552, 8.604, 6.717], [5.555, 0.187, 12.438], [4.487, 5.241, 9.948], [4.148, 9.952, 6.55], [6.204, 2.125, 16.05], [3.437, 5.733, 11.042], [2.979, 3.093, 6.619], [4.121, 0.609, 10.476], [3.766, 5.393, 8.442], [9.77, 1.144, 8.806], [4.413, 2.364, 6.851], [5.612, 10.413, 10.817], [8.202, 1.289, 9.21], [5.079, 3.828, 10.522], [1.189, 4.68, 8.201], [5.832, 3.13, 6.543], [9.94, 9.094, 12.767], [2.469, 7.542, 7.582], [9.342, 5.638, 5.654], [1.978, 6.236, 11.396], [9.213, 2.788, 16.498], [9.357, 4.074, 6.1], [6.7, 7.83, 8.566], [0.802, 9.751, 7.581], [1.205, 6.639, 10.008], [0.252, 5.694, 9.062], [4.373, 0.968, 6.002], [9.897, 6.681, 8.062], [2.63, 5.498, 6.119], [7.676, 7.698, 11.059], [3.447, 0.871, 9.004], [1.342, 0.224, 12.799], [0.47, 10.118, 10.359], [5.779, 4.988, 12.918], [9.603, 6.045, 12.83], [7.42, 2.819, 6.822], [1.883, 1.278, 8.82], [5.381, 8.841, 10.57], [0.444, 3.66, 6.012], [4.423, 2.023, 8.439], [1.805, 4.212, 6.744], [0.62, 0.262, 8.82], [5.632, 3.609, 15.831], [3.784, 10.035, 8.142], [9.432, 7.019, 6.521], [6.34, 7.835, 6.989], [0.787, 10.093, 18.933], [9.762, 5.025, 10.167], [6.411, 7.647, 10.122], [1.197, 4.895, 11.966], [8.34, 2.939, 5.414], [7.462, 1.465, 7.756], [6.324, 1.212, 14.696], [6.89, 2.668, 12.244], [5.506, 3.611, 12.126], [10.078, 4.918, 11.768], [5.919, 10.304, 14.006], [3.541, 6.37, 7.167], [8.438, 3.956, 7.498], [7.019, 0.363, 10.039], [2.795, 9.296, 5.844], [8.406, 2.437, 11.724], [5.598, 9.187, 6.424], [9.232, 1.01, 11.962], [0.24, 7.899, 5.978], [10.468, 10.41, 11.921], [7.754, 3.089, 22.567], [3.465, 3.163, 18.82], [2.268, 6.699, 20.336], [6.426, 8.21, 20.641], [7.753, 10.09, 22.568], [3.915, 1.336, 23.065], [8.785, 10.013, 18.986], [1.25, 6.585, 24.16], [7.797, 1.338, 24.525], [10.282, 6.587, 22.766], [10.281, 3.086, 22.768], [7.414, 3.063, 20.526], [2.544, 4.835, 24.536], [1.25, 3.085, 24.16], [8.852, 1.248, 20.952], [6.187, 6.431, 18.819], [6.018, 3.158, 18.943], [7.797, 4.837, 24.523], [6.504, 3.084, 24.154], [1.104, 8.359, 20.764], [9.167, 4.836, 23.052], [2.218, 3.14, 20.471], [4.932, 4.827, 19.324], [7.405, 10.066, 20.483], [0.104, 1.335, 24.58], [1.116, 5.04, 20.348], [9.366, 4.355, 17.139], [5.358, 1.334, 24.586], [4.374, 10.043, 14.605], [4.71, 8.761, 17.174], [1.25, 10.084, 24.16], [0.103, 4.836, 24.582], [2.504, 6.588, 22.579], [6.337, 4.862, 20.791], [9.96, 4.683, 19.094], [8.882, 4.819, 20.879], [4.93, 1.404, 19.128], [10.28, 10.085, 22.769], [3.625, 6.459, 18.784], [3.626, 1.347, 20.82], [5.028, 10.085, 22.773], [6.504, 6.584, 24.154], [2.545, 1.338, 24.537], [5.357, 8.334, 24.585], [5.057, 8.142, 19.07], [9.167, 1.336, 23.053], [6.338, 1.36, 20.696], [2.502, 3.09, 22.577], [7.755, 6.589, 22.567], [7.589, 6.545, 20.441], [3.625, 4.84, 20.903], [2.545, 8.337, 24.534], [3.917, 8.335, 23.063], [8.904, 8.313, 20.945], [10.155, 8.417, 19.331], [5.357, 4.835, 24.585], [7.796, 8.336, 24.522], [1.095, 1.345, 20.736], [2.241, 10.184, 20.371], [10.073, 1.256, 19.273], [0.103, 8.334, 24.582], [5.028, 3.085, 22.773], [9.102, 6.604, 18.996], [6.504, 10.084, 24.155], [9.168, 8.335, 23.052], [0.721, 6.881, 15.392], [3.649, 8.452, 20.598], [3.215, 0.237, 18.42], [5.029, 6.584, 22.771], [3.915, 4.835, 23.064], [2.502, 10.091, 22.578], [8.819, 2.973, 19.142], [8.153, 7.715, 13.061], [1.264, 8.562, 13.952], [5.174, 1.247, 17.018], [3.254, 1.178, 13.415], [9.712, 3.132, 15.017], [3.695, 6.418, 15.813], [10.271, 1.731, 17.18], [6.867, 9.071, 14.131], [3.602, 10.126, 16.525], [0.83, 3.025, 18.983], [2.229, 8.914, 16.097], [7.715, 2.185, 16.659], [9.585, 5.292, 14.999], [2.706, 1.255, 15.635], [1.681, 4.849, 16.91], [5.818, 10.058, 19.14], [7.705, 6.276, 14.86], [1.207, 7.211, 18.46], [1.924, 2.705, 17.072], [2.107, 6.643, 16.701], [5.657, 5.544, 14.932], [4.266, 2.836, 12.819]]}, "structure_after_r2SCAN": {"cell_angstrom": [10.5, 10.5, 30.0], "elements": "O O O O O O Si O Si Si Si O O O O O Si Si Si O O O O O O Si Si Si O O O Si O O O O Si O O O O Si O O O O Si Si O O Si Si O O Si O O O O O Si Si Si Si O O O Si O O O Si O O Hf O O Hf O Hf O O O Hf O Hf O O O O Hf O Hf Hf Hf Hf O O O O O O Hf O O O Hf O Hf O O O O Hf O O Hf Hf O O O Hf O O Hf O Hf O O O Hf Hf O O O Hf Hf O O O O Hf O O Sm Sm O Sm O O O O Ta O O O Sm O O O O O Sm Ta Sm O", "tags": "1011100110110100010100100110001000010111100100001000111100111110010101012111221222212211122121112112112221111211222212122112211221112212211122211111111111111111111111", "positions_angstrom": [[8.265, 2.604, 10.12], [5.072, 6.774, 6.712], [5.572, 6.339, 10.191], [9.35, 3.558, 12.33], [2.258, 7.272, 12.404], [7.881, 7.636, 6.375], [1.552, 8.604, 6.717], [5.593, 0.032, 12.339], [4.515, 5.191, 9.913], [4.148, 9.952, 6.55], [6.003, 2.064, 15.828], [3.355, 5.337, 10.996], [2.979, 3.093, 6.619], [4.11, 0.687, 10.501], [3.766, 5.393, 8.442], [9.77, 1.144, 8.806], [4.413, 2.364, 6.851], [5.601, 10.412, 10.718], [8.202, 1.289, 9.21], [5.346, 3.866, 10.407], [1.189, 4.68, 8.201], [5.832, 3.13, 6.543], [10.15, 9.153, 12.764], [2.469, 7.542, 7.582], [9.342, 5.638, 5.654], [2.004, 6.073, 11.391], [9.13, 2.58, 16.204], [9.357, 4.074, 6.1], [6.7, 7.83, 8.566], [0.802, 9.751, 7.581], [1.207, 6.575, 10.046], [0.252, 5.694, 9.062], [4.373, 0.968, 6.002], [9.897, 6.681, 8.062], [2.63, 5.498, 6.119], [7.503, 7.94, 11.118], [3.447, 0.871, 9.004], [1.431, 0.405, 12.6], [0.469, 10.072, 10.311], [6.042, 5.05, 12.829], [9.553, 6.071, 12.639], [7.42, 2.819, 6.822], [1.883, 1.278, 8.82], [5.212, 8.911, 10.35], [0.444, 3.66, 6.012], [4.423, 2.023, 8.439], [1.805, 4.212, 6.744], [0.62, 0.262, 8.82], [5.489, 3.572, 15.75], [3.784, 10.035, 8.142], [9.432, 7.019, 6.521], [6.34, 7.835, 6.989], [0.687, 9.925, 18.672], [9.753, 4.946, 10.098], [6.31, 7.732, 10.109], [1.126, 4.812, 12.007], [8.34, 2.939, 5.414], [7.462, 1.465, 7.756], [5.759, 1.183, 14.464], [6.901, 2.594, 12.259], [5.656, 3.704, 12.044], [10.028, 4.88, 11.692], [5.751, 10.132, 13.928], [3.541, 6.37, 7.167], [8.438, 3.956, 7.498], [7.02, 0.357, 10.006], [2.795, 9.296, 5.844], [8.412, 2.403, 11.716], [5.598, 9.187, 6.424], [9.251, 0.992, 11.922], [0.24, 7.899, 5.978], [10.543, 10.457, 11.865], [7.623, 2.948, 22.278], [3.379, 3.029, 18.556], [2.14, 6.551, 20.059], [6.307, 8.049, 20.346], [7.622, 9.949, 22.279], [3.784, 1.194, 22.775], [8.67, 9.862, 18.721], [1.119, 6.443, 23.87], [7.667, 1.196, 24.235], [10.151, 6.445, 22.476], [10.15, 2.945, 22.478], [7.304, 2.938, 20.248], [2.414, 4.694, 24.246], [1.119, 2.943, 23.871], [8.732, 1.098, 20.678], [6.055, 6.291, 18.501], [5.936, 3.019, 18.676], [7.666, 4.696, 24.233], [6.374, 2.943, 23.865], [0.971, 8.202, 20.512], [9.036, 4.694, 22.763], [2.1, 3.005, 20.136], [4.807, 4.679, 19.014], [7.299, 9.922, 20.211], [-0.027, 1.194, 24.291], [0.992, 4.87, 20.048], [9.167, 4.119, 16.862], [5.227, 1.193, 24.296], [4.195, 9.685, 14.333], [4.822, 8.663, 16.888], [1.12, 9.943, 23.871], [-0.028, 4.695, 24.292], [2.373, 6.447, 22.289], [6.21, 4.736, 20.488], [9.834, 4.524, 18.804], [8.765, 4.669, 20.589], [4.831, 1.29, 18.952], [10.149, 9.943, 22.48], [3.477, 6.344, 18.451], [3.505, 1.208, 20.577], [4.897, 9.944, 22.483], [6.373, 6.442, 23.864], [2.414, 1.197, 24.248], [5.226, 8.192, 24.296], [4.953, 8.02, 18.789], [9.037, 1.194, 22.763], [6.231, 1.239, 20.471], [2.372, 2.948, 22.288], [7.624, 6.448, 22.278], [7.46, 6.394, 20.136], [3.506, 4.732, 20.597], [2.414, 8.196, 24.245], [3.786, 8.193, 22.774], [8.775, 8.16, 20.659], [10.035, 8.261, 19.06], [5.226, 4.693, 24.296], [7.666, 8.195, 24.233], [0.992, 1.219, 20.429], [2.122, 10.021, 20.112], [9.96, 1.087, 19.016], [-0.028, 8.192, 24.293], [4.898, 2.944, 22.483], [8.971, 6.438, 18.702], [6.374, 9.942, 23.865], [9.037, 8.194, 22.763], [0.759, 7.016, 15.141], [3.526, 8.279, 20.334], [3.191, -0.013, 18.258], [4.898, 6.443, 22.482], [3.784, 4.693, 22.775], [2.372, 9.95, 22.289], [8.706, 2.809, 18.874], [8.284, 7.846, 13.108], [1.671, 8.708, 13.825], [5.145, 1.11, 16.868], [3.472, 1.235, 13.1], [10.153, 2.905, 14.975], [3.635, 6.356, 15.612], [10.007, 1.428, 16.958], [6.872, 9.124, 14.296], [3.628, 10.024, 16.392], [0.714, 2.876, 18.62], [2.243, 8.792, 16.173], [7.622, 2.047, 16.032], [9.833, 5.241, 14.832], [2.761, 1.058, 15.397], [1.402, 4.85, 16.502], [5.71, 9.936, 18.938], [7.902, 6.28, 14.867], [1.057, 7.035, 18.243], [1.548, 2.602, 16.5], [2.061, 6.614, 16.498], [5.775, 5.609, 14.901], [4.306, 3.105, 12.694]]}, "notes_on_the_results": {"known_limit": "Where our DFT code holds a lanthanide's 4f shell in the core, it uses pslibrary's PAW files with an added f projector. That projector was set by agreement with VASP, so a repeat in VASP isn't wholly independent. "}, "run_times": ["melt and quench of 2 cells with the learned potential PET-MAD, 64 runs (166 atoms): 3,091 to 5,809 s each on 4 vCPUs (AMD EPYC, Intel Xeon).", "r²SCAN relaxation in our DFT code, 128 runs (166 atoms): 147 to 1,119 s each on 16 vCPUs (AMD EPYC, Intel Xeon).", "HSE06 single point in our DFT code, 4 runs (166 atoms): 480 to 665 s each on 16 vCPUs (AMD EPYC)."]}